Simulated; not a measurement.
{"formula": "Cu2Al6O5(BO3)4", "space_group": "Cm", "property": "magnetic ground state among collinear orders", "method": {"name": "r²SCAN", "program": "dft", "known_error": "On insulators without a U in our tests, it told rightly whether a magnet has a net moment or is an antiferromagnet in 124 of 135, missed measured ordered moments by 0.4 μB on average, and gave an order to 9 of 22 that really have none. Its competing phases and elements may have used one too. Put on one zero, their energies agreed within 0.13 meV per atom in nine of ten, but about one magnetic run in fifty ended in another state."}, "notes": ["The moments are spins alone, and a site's is that within a sphere whose radius is about 0.4 of its atom's shortest bond.", "A label such as Cu1 counts that element's sites, in the structure's order."], "caution": "Some of these results are doubtful; see the notes after them.", "structure": {"cell": {"a": 14.781, "b": 5.673, "c": 10.575, "beta": 134.33}, "sites": [["Cu", "2a", 0, 0, 0], ["Cu", "2a", 0.1571, 0, 0.9463], ["Al", "2a", 0.2129, 0, 0.3724], ["Al", "2a", 0.3706, 0, 0.319], ["Al", "4b", 0.4324, 0.251, 0.154], ["Al", "4b", 0.4403, 0.2484, 0.6641], ["B", "2a", 0.4194, 0, 0.8993], ["B", "2a", 0.6816, 0, 0.891], ["B", "2a", 0.6877, 0, 0.4194], ["B", "2a", 0.945, 0, 0.4176], ["O", "2a", 0.0433, 0, 0.2304], ["O", "2a", 0.2053, 0, 0.1961], ["O", "2a", 0.3346, 0, 0.1083], ["O", "2a", 0.3974, 0, 0.5162], ["O", "2a", 0.4261, 0, 0.775], ["O", "2a", 0.5592, 0, 0.2873], ["O", "2a", 0.8113, 0, 0.0342], ["O", "2a", 0.9412, 0, 0.5422], ["O", "2a", 0.9737, 0, 0.8003], ["O", "4b", 0.1148, 0.2952, 0.819], ["O", "4b", 0.2535, 0.2875, 0.4846], ["O", "4b", 0.417, 0.2046, 0.9647], ["O", "4b", 0.4442, 0.2883, 0.3512]], "relaxed_in": "r²SCAN", "starting_structure": "a calculated one from the Materials Project"}, "values": {"magnetic_order": "antiferromagnetic", "kind_of_order_is_decided_in_this_method": true, "net_moment_μB_per_formula_unit": 0.0, "site_moments_μB": {"Cu1": [0.69, -0.69], "Cu2": [0.68, -0.68], "O1": [0.07, -0.07], "O2": [0.04, -0.04], "O3": [0.06, -0.06], "O9": [0.17, -0.17], "O10": [0.03, -0.03], "O12": [0.03, -0.03]}, "list_of_orders": [{"order": "the ground state's order (spins opposed in none of the Cu1–Cu2 pairs at 2.75 Å, half at 5.48 Å and half of the Cu1–Cu1 pairs at 8.08 Å)", "energy_meV_per_magnetic_atom": -3.3}, {"order": "spins opposed in none of the Cu1–Cu2 pairs at 2.75 Å, none at 5.48 Å and all of the Cu1–Cu1 pairs at 8.08 Å", "energy_meV_per_magnetic_atom": 0.0}, {"order": "parallel spins", "energy_meV_per_magnetic_atom": 0}, {"order": "spins opposed in all of the Cu1–Cu2 pairs at 2.75 Å, half at 5.48 Å and half of the Cu1–Cu1 pairs at 8.08 Å", "energy_meV_per_magnetic_atom": 5.2}]}, "ground_state": {"method": "r²SCAN", "program": "dft", "energy_above_hull_meV_per_atom": 15}, "notes_on_the_results": {"notes": ["By their coarse meshes of k-points, the list's energies can be several meV off.", "Spins are parallel out to 2.75 Å, and opposed in half of the Cu1–Cu2 pairs at 5.48 Å and in all of the Cu1–Cu1 pairs at 5.67 Å. The spins form alternating (112) layers, 2.6 Å apart.", "This is the lowest state found from 11 collinear starts. The list's distances and energies, per Cu, are from rougher runs with fewer k-points, on the structure relaxed from parallel spins. With the full k-points, and relaxed only where that promised a gain, this state lies 3.2 meV per Cu below parallel spins. Relaxing this order promised next to no gain, so its structure is the one to which the parallel start relaxed. The list leaves out further states, from 0.0 up.", "Without a U, the gap in r²SCAN of a compound with moments on an open d shell can be several times too narrow."]}}